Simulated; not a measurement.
{"formula": "Pt3B", "space_group": "Imm2", "property": "plasma frequency and Fermi velocity", "method": {"name": "r²SCAN", "program": "The DFT code and BoltzTraP2 26.3.1", "known_error": "In our tests on 28 metals, its plasma frequencies missed the measured ones by 13% in the median and were mostly too high, most of all in the magnets Fe and FeSn, at 1.7 and 2.6 times the measured."}, "notes": ["BoltzTraP2 interpolated the bands from 578 irreducible k-points. The sums over the Fermi surface are at 300 K, without spin–orbit coupling. The plasma frequency is Drude's, unscreened. All electrons are taken to have one mean free path λ, which isn't calculated. Correlations that make electrons heavier are left out."], "values": {"plasma_frequency_eV": 6.17, "rms_fermi_velocity_1e5_m_per_s": 6.95, "resistivity_times_mean_free_path_1e-16_ohm_m2": 9.31, "lowest_plasma_frequency_eV": 5.73, "highest_plasma_frequency_eV": 6.58, "resistivity_times_mean_free_path_along_best_axis_1e-16_ohm_m2": 8.15, "resistivity_times_mean_free_path_along_worst_axis_1e-16_ohm_m2": 11.0}, "structure": {"cell": {"a": 2.819, "b": 7.943, "c": 4.822}, "sites": [["Pt", "2a", 0, 0, 0], ["Pt", "4d", 0, 0.1813, 0.4976], ["B", "2b", 0, 0.5, 0.1576]], "relaxed_in": "r²SCAN", "starting_structure": "a calculated one from the Alexandria database"}, "ground_state": {"method": "r²SCAN", "program": "dft", "energy_above_hull_meV_per_atom": 60, "magnetic_order": "none"}, "notes_on_the_results": {"notes": ["The plasma frequency is 6.58 eV along a, 6.16 along c and 5.73 along b, with a root mean square of 6.17. On their own k-mesh, these sums have 0.41 states per eV and atom at the Fermi level.", "The resistivity times λ is 8.15 × 10⁻¹⁶ Ω m² along a, 9.23 along c and 11.0 along b, with a harmonic mean of 9.31.", "The remaining notes are on the crystal's structure and ground state.", "The crystal lies 60 meV per atom above another structure of this formula, one built by analogy with a form of Be₃B, in space group P222_1."]}, "run_times": {"this_property": ["r²SCAN single point with band energies, 3 runs (4 atoms, 960 k-points): from 15 s (bands at 221 k-points) to 23 s (bands at 578 k-points) on 4 vCPUs (AMD EPYC), summing to 54 s.", "BoltzTraP2, band interpolation and Boltzmann transport, 2 runs (4 atoms, 5 bands): 14 s (578 irreducible k-points) and 15 s (221 irreducible k-points) on 4 vCPUs (AMD EPYC).", "Together these used 5.5 vCPU-minutes."]}}